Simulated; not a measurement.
{"formula": "AuAs", "space_group": "P4_2/mmc", "property": "Bader charges", "method": {"name": "r²SCAN, with Bader's analysis of the density", "program": "our DFT code", "known_error": "In our tests on over 100 crystals, our DFT code's and VASP's mean charges of an element differed by 0.01 e in the median, and by about 0.3 e at most, in perchlorates, where our DFT code's match a calculation with all the electrons."}, "notes": ["A Bader charge is not an oxidation state: in a salt it's usually smaller, and in an alloy it also counts how the atoms share the space.", "Our own script averages the atoms' charges, and gives any maximum of the density on a bond between two like atoms of a non-metal or metalloid to those atoms.", "Electrons between the atoms, as in an electride, count as an atom's unless the density has a maximum there.", "The values leave out spin–orbit coupling."], "structure": {"cell": {"a": 3.997, "c": 6.07}, "sites": [["Au", "2c", 0, 0.5, 0], ["As", "2e", 0, 0, 0.25]], "relaxed_in": "r²SCAN", "starting_structure": "a calculated one from the Open Quantum Materials Database"}, "values": {"mean_charges_e": {"Au": -0.18, "As": 0.18}, "mean_basin_volumes_Å3": {"Au": 27.2, "As": 21.3}}, "ground_state": {"method": "r²SCAN", "program": "our DFT code", "energy_above_hull_meV_per_atom": 8, "magnetic_order": "none"}, "run_times": {"this_property": ["Our DFT code, r²SCAN single point with Bader charges (4 atoms, 2,268 k-points): 19 s on 4 vCPUs (AMD EPYC)."]}}